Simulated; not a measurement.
{"formula": "Ca2CuO3", "space_group": "Immm", "property": "the elastic constants, and the bulk, shear and Young's moduli", "method": {"name": "small strains, starting from the crystal as relaxed in PBE+D3", "program": "our DFT code", "run_in": "PBE+D3", "as_run": ["Our DFT code strained the relaxed crystal, in PBE+D3."], "by_quantity": ["bulk modulus: PBE+D3, Hill's mean"], "in_general": "The cell is strained slightly along each independent direction, its atoms are relaxed, and the elastic constants are read from the stresses, in the ground state's own method and magnetic order. The moduli are Hill's means for a dense polycrystal at 0 K. They say how a perfect crystal gives at first, and nothing of when it yields or breaks. Our DFT code, VASP or ABINIT gives the forces and stresses, and our own scripts fit the constants to them. Outside our DFT code they also relax the atoms, and they correct VASP's stress for its cutoff."}, "notes": ["Our DFT code strained the relaxed crystal, in PBE+D3."], "values": {"bulk_modulus_in_GPa": 119, "shear_modulus_in_GPa": 67, "Young's_modulus_in_GPa": 169}, "structure": {"cell": {"a": 3.234, "b": 3.795, "c": 12.096}, "sites": [["Ca", "4i", 0, 0, 0.3506], ["Cu", "2a", 0, 0, 0], ["O", "2d", 0.5, 0, 0.5], ["O", "4i", 0, 0, 0.161]], "relaxed_in": "PBE+D3", "starting_structure": "a measured one from the Crystallography Open Database"}, "notes_on_the_results": {"notes": ["Elastic constants in GPa (atoms relaxed under strains of about 1%, x along a and y in the plane of a and b, averaged over magnetic domains): C₁₁ = 182, C₁₂ = 34.3, C₁₃ = 47.0, C₂₂ = 265, C₂₃ = 117, C₃₃ = 269, C₄₄ = 104, C₅₅ = 45.4, C₆₆ = 39.9.", "A polycrystal, by Hill's mean: bulk modulus 119 GPa, shear modulus 66.9 GPa, Young's modulus 169 GPa, Poisson's ratio 0.26."]}, "run_times": {"this_calculation": ["Our DFT code, PBE+D3 relaxation in a fixed cell for the elastic constants, 9 runs (12 atoms, 12×12×12 k-mesh, spin-polarised): from 69 s to 3.1 min (both of those: 4 steps) on 16 vCPUs, summing to 18 min."]}}